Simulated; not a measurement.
{"formula": "Ti2Fe3As2", "space_group": "R3m", "property": "refractive index and optical absorption", "method": {"name": "r²SCAN by independent particles, moved to HSE06's gap, without excitons, local fields, phonons or spin–orbit coupling", "program": "dft", "known_error": "In our tests on 54 crystals with direct gaps over 1.2 eV, it missed the refractive index measured below the gap by 3% on average, while Abbe numbers were about a quarter too high, and absorption near the edge was often only half the measured."}, "notes": ["The onsets share the error of HSE06's gap. In our tests on eight compounds of Cr, Fe, Co or Ni without moments, HSE06's gap was always wider than the measured one, by 0.5 to 2.3 eV, about as much as it lay above plain r²SCAN's.", "The remaining notes are on the crystal's structure and ground state.", "r²SCAN puts the magnetic metals Cr, Fe and Co too low in energy beside many of their compounds, so one that has been made can seem unstable, most of all where that element is among its competing phases."], "values": {"refractive_index_at_long_wavelengths": 4.61, "electronic_permittivity": 21.3, "refractive_index_at_589_nm": 6.92, "refractive_index_at_589_nm_by_polarisation": {"across c": 6.99, "along c": 6.77}, "birefringence_at_long_wavelengths": 0.071, "birefringence_at_589_nm": 0.225, "abbe_number": null, "onset_of_direct_absorption_at_1_per_μm_eV": 1.84, "onset_above_band_gap_eV": 0.1, "onset_of_direct_absorption_at_10_per_μm_eV": 2.09, "direct_absorption_at_589_nm_per_μm": 11, "efficiency_of_an_ideal_solar_cell_0.5_μm_thick_by_direct_absorption_percent": 24.4}, "structure": {"cell": {"a": 4, "c": 19.48}, "sites": [["Ti", "3a", 0, 0, 0], ["Ti", "3a", 0, 0, 0.4894], ["Fe", "3a", 0, 0, 0.1237], ["Fe", "3a", 0, 0, 0.617], ["Fe", "3a", 0, 0, 0.8718], ["As", "3a", 0, 0, 0.2503], ["As", "3a", 0, 0, 0.7419]], "relaxed_in": "r²SCAN", "starting_structure": "a calculated one from the Open Quantum Materials Database"}, "ground_state": {"method": "r²SCAN", "program": "dft", "energy_above_hull_meV_per_atom": 227, "magnetic_order": "none"}, "notes_on_the_results": {"notes": ["Every transition is moved up by 0.78 eV, which makes the least direct gap 1.83 eV, as in HSE06. The band gap in HSE06 is 1.74 eV, and without phonons nothing is absorbed between the two.", "The transition across r²SCAN's least direct gap, at Γ, is weak: its Kane energy 2|p|²/m is 0.71 eV, as a mean over polarisations. Several states lie at each end, and the Kane energy is summed over those at one end. The first transition at that point whose mean Kane energy is 1 eV or more lies 0.76 eV higher.", "The polarisations' onsets lie close together: their spread, from where one reaches 1 per μm to where all do, is 0.01 eV.", "Up to 9 eV, the mean ε₂, smoothed by 0.1 eV, has peaks of 33 at 2.3 eV and 34 at 3.4 eV.", "Light of 589 nm lies above the direct gap, so the index there is the real part of a complex one, which we haven't tested and which can change fast with the wavelength. The mean index doesn't rise from 656 nm to 486, where it is 6.09 and 5.36, so it has no Abbe number.", "Sunlight (AM1.5G) offers 21.4 mA/cm² above the band gap of 1.74 eV, of which a film 500 nm thick on a mirror, with no reflection at its front, absorbs 18.4 by direct transitions. With only the radiative loss of a perfect absorber with that gap, a film's efficiency would be 24.4%.", "The remaining notes are on the crystal's structure and ground state.", "At its size, the gap in r²SCAN is typically 20 to 40% too narrow, by our tests, and can be under half the real one."]}, "run_times": {"this_property": ["HSE06 single point with band energies (7 atoms, 196 k-points, bands at 6 k-points): 31 s on 16 vCPUs (AMD EPYC).", "r²SCAN single point with independent-particle optics (7 atoms, 392 k-points, 97 bands, k·p interpolation between the k-points): 34 s on 4 vCPUs (AMD EPYC).", "r²SCAN single point with independent-particle optics (7 atoms, 392 k-points, 1 k-point for the optics, 35 empty bands): 21 s on 4 vCPUs (AMD EPYC).", "Together these used 12 vCPU-minutes."]}}